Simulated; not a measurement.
{"formula": "Ni4B3", "space_group": "C2/c", "property": "Bader charges", "method": {"name": "r²SCAN, with Bader's analysis of the density", "program": "our DFT code", "known_error": "In our tests on over 100 crystals, our DFT code's and VASP's mean charges of an element differed by 0.01 e in the median, and by about 0.3 e at most, in perchlorates, where our DFT code's match a calculation with all the electrons."}, "notes": ["Sites are numbered by element in the order of the structure's list, and are given only where an element's atoms differ by 0.05 e or more.", "A Bader charge is not an oxidation state: in a salt it's usually smaller, and in an alloy it also counts how the atoms share the space.", "Our own script averages the atoms' charges, and gives any maximum of the density on a bond between two like atoms of a non-metal or metalloid to those atoms.", "Electrons between the atoms, as in an electride, count as an atom's unless the density has a maximum there."], "values": {"mean_charges_e": {"Ni": 0.17, "B": -0.22}, "charges_of_unlike_sites_e": {"Ni1": 0.21, "Ni2": 0.13, "B1": -0.15, "B2": -0.26}, "mean_basin_volumes_Å3": {"Ni": 9.5, "B": 6.8}}, "structure": {"cell": {"a": 6.302, "b": 4.856, "c": 7.795, "beta": 101.69}, "sites": [["Ni", "8f", 0.0455, 0.2479, 0.4959], ["Ni", "8f", 0.207, 0.4287, 0.7914], ["B", "4e", 0, 0.9191, 0.25], ["B", "8f", 0.2353, 0.0759, 0.9399]], "relaxed_in": "r²SCAN", "starting_structure": "a measured one from the Crystallography Open Database"}, "ground_state": {"method": "r²SCAN", "program": "our DFT code", "energy_above_hull_meV_per_atom": 0, "magnetic_order": "none"}, "run_times": {"this_property": ["Our DFT code, r²SCAN single point with Bader charges (14 atoms, 845 k-points): 24 s on 16 vCPUs (AMD EPYC)."]}}